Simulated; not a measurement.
{"formula": "SnSiSe3", "space_group": "P2_1/c", "property": "spin–orbit splittings at the band edges", "method": {"name": "r²SCAN with spin–orbit coupling", "program": "dft", "known_error": "In our tests on 11 semiconductors with no atom heavier than tellurium, r²SCAN's split-off energies were typically 5% under the measured ones (in Carrier and Wei, arXiv:cond-mat/0403409), while its gaps are usually too narrow, and its spin splittings have had only one test against measurement (Sakano et al., arXiv:1205.3005)."}, "notes": ["The bands, and so the gap, were made self-consistent with spin–orbit coupling, with no atom moved.", "The crystal has an inversion, which with time reversal keeps every level twofold, so no band's spins are split.", "Coordinates of k are in the reciprocal axes of the conventional cell.", "The remaining notes are on the crystal's structure and ground state.", "The gap in r²SCAN+rVV10 is typically 20 to 30% too narrow, by our tests."], "structure": {"cell": {"a": 7.502, "b": 10.893, "c": 7.007, "beta": 105.83}, "sites": [["Sn", "4e", 0.1307, 0.0617, 0.2821], ["Si", "4e", 0.3125, 0.7151, 0.4887], ["Se", "4e", 0.0481, 0.6756, 0.9072], ["Se", "4e", 0.23, 0.5156, 0.4224], ["Se", "4e", 0.5102, 0.7237, 0.8065]], "relaxed_in": "r²SCAN+rVV10", "starting_structure": "a calculated one from the Alexandria database"}, "values": {"r²SCAN_gap_without_the_coupling_eV": 1.88, "r²SCAN_gap_with_the_coupling_eV": 1.84, "valence_top_at": "near k = (0.42, 0, −0.04)", "conduction_bottom_at": "near k = (0.2, 0, 0.03)", "valence_spin_splitting_meV": 0, "valence_spin_splitting_coefficient_α_eV_Å": 0, "conduction_spin_splitting_meV": 0, "conduction_spin_splitting_coefficient_α_eV_Å": 0}, "ground_state": {"method": "r²SCAN+rVV10", "program": "dft", "energy_above_hull_meV_per_atom": 10, "magnetic_order": "none"}, "notes_on_the_results": {"notes": ["Without the coupling, neither edge is a threefold level that lies clear of the other bands, so no split-off energy is given."]}, "run_times": {"this_property": ["r²SCAN single point (20 atoms, 20 k-points): 14 s on 4 vCPUs (AMD EPYC).", "r²SCAN single point (20 atoms, 90 k-points): 15 s on 16 vCPUs (AMD EPYC).", "r²SCAN single point with band energies, 5 runs (20 atoms, 20 k-points): from 10 s (bands at 15 k-points) to 21 s (bands at 62 k-points) on 16 vCPUs (AMD EPYC), summing to 74 s.", "r²SCAN single point with band energies (20 atoms, 20 k-points, bands at 4 k-points): 18 s on 4 vCPUs (AMD EPYC).", "r²SCAN+SOC single point with band energies (20 atoms, 20 k-points, with a search for the band edges over many further k-points): 68 s on 16 vCPUs (AMD EPYC).", "Together these used 44 vCPU-minutes."]}}